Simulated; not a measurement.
{"formula": "Sr3CaCu2", "space_group": "C2/m", "property": "relaxed structure and formation energy", "method": {"name": "r²SCAN", "program": "dft", "known_error": "On layered and molecular crystals in our tests, it missed measured formation enthalpies by 0.09 eV per atom on average, and without dispersion forces made volumes 4% too large. Its competing phases and elements may have used any of our builds. Put on one zero, their energies agreed within 0.13 meV per atom in nine of ten, but about one magnetic run in fifty ended in another state."}, "notes": ["A learned potential took the relaxation's first steps, and DFT finished it. No distortion of lower symmetry was looked for, except any that an order of spins or orbitals brings, so the crystal may be unstable against one.", "The hull is built from a list of measured and predicted phases of these elements, in the same method. Most of those were relaxed by a learned potential and then loosely by DFT, which in a few left the potential's cell as it was.", "In our tests the cohesive energies of 22 transition metals missed by 0.4 eV per atom on average, and a compound carries its elements' errors in proportion.", "The states at the Fermi level are averaged over about 0.1 eV.", "A label such as Sr1 counts that element's sites, in the structure's order.", "The formation energy is relative to fcc Sr (ferromagnetic in r²SCAN, unlike the real metal; the moments lower that metal by about 8 meV per Sr atom), fcc Ca and fcc Cu.", "Our list of phases has no other structure of this formula, so none was compared."], "caution": "Some of these results are doubtful; see the notes after them.", "structure": {"cell": {"a": 18.702, "b": 4.274, "c": 13.353, "beta": 124.64}, "sites": [["Sr", "4i", 0.086, 0, 0.4376], ["Sr", "4i", 0.0856, 0, 0.947], ["Sr", "4i", 0.3368, 0, 0.2458], ["Ca", "4i", 0.3359, 0, 0.7348], ["Cu", "4i", 0.2614, 0, 0.4647], ["Cu", "4i", 0.2621, 0, 0.9675]], "relaxed_in": "r²SCAN", "before_relaxation": {"source": "a calculated one from the Alexandria database", "space_group": "C2/m", "cell": {"a": 18.524, "b": 4.309, "c": 12.954, "beta": 123.23}, "sites": [["Sr", "4i", 0.0853, 0, 0.4351], ["Sr", "4i", 0.0861, 0, 0.9472], ["Sr", "4i", 0.3388, 0, 0.2507], ["Ca", "4i", 0.3348, 0, 0.7393], ["Cu", "4i", 0.2635, 0, 0.4608], ["Cu", "4i", 0.2635, 0, 0.9622]]}}, "values": {"formation_energy_eV_per_atom": -0.044, "energy_above_hull_meV_per_atom": 17, "cohesive_energy_eV_per_atom": 2.59, "band_gap_eV": 0.0, "states_at_fermi_level_per_eV_per_atom": 0.66, "unenhanced_sommerfeld_coefficient_mJ_per_K2_per_mol_of_atoms": 1.55, "density_g_per_cm3": 3.25, "volume_Å3_per_atom": 36.59, "magnetic_order": "ferromagnetic", "kind_of_order_is_decided_in_this_method": false, "net_moment_μB_per_formula_unit": 0.29, "dimensions_of_bonding": 2, "is_polar": false, "nearest_neighbours_Å": {"Cu–Cu": 2.44, "Ca–Cu": 3.04, "Sr–Cu": 3.09}, "neighbours": {"Sr1": "3 Cu (1 at 3.09 and 2 at 3.19 Å) and 3 Ca (2 at 3.98 and 1 at 4.06 Å)", "Sr2": "3 Cu (1 at 3.15 and 2 at 3.21 Å)", "Sr3": "4 Cu (1 at 3.14, 2 at 3.18 and 1 at 3.90 Å) and 2 Ca at 4.00 Å", "Ca": "3 Cu (1 at 3.04 and 2 at 3.08 Å) and 5 Sr (2 at 3.98, 2 at 4.00 and 1 at 4.06 Å) [1 more Cu at 4.05 Å]", "Cu1": "2 Cu at 2.47 Å (120° apart), 3 Ca (1 at 3.04 and 2 at 3.08 Å) and 4 Sr (1 at 3.09, 2 at 3.19 and 1 at 3.90 Å)", "Cu2": "2 Cu at 2.44 Å (122° apart) and 6 Sr at 3.14 to 3.21 Å"}, "lowest_mixture_of_other_formulas": [{"formula": "CaCu", "space_group": "P2_1/m", "share_of_atoms": 0.333, "formation_energy_eV_per_atom": -0.108, "structure_is_from": "the Materials Project"}, {"formula": "SrCu", "space_group": "P6_3/mmc", "share_of_atoms": 0.333, "formation_energy_eV_per_atom": -0.076, "structure_is_from": "the Materials Project"}, {"formula": "Sr", "share_of_atoms": 0.333}], "energy_above_that_mixture_meV_per_atom": 17}, "notes_on_the_results": {"notes": ["The strongest bonds, judged by their lengths, form layers, and the shortest contact between those is Sr–Sr at 4.17 Å.", "The relaxed crystal is itself among the listed phases, one from Alexandria.", "The magnetic order is undecided, since no order with opposed spins was tried. DFT often gives a metal weak moments that the real one lacks, so this one's may not be real.", "The Sr–Sr contact of 4.17 Å isn't counted as a bond, but is at most 5% longer than the bonds in Sr metal, so the crystal's bonding may well be three-dimensional after all."]}, "run_times": {"relaxation_and_ground_state": ["The learned potential PET-MAD, first guess at the structure, which DFT may not use (12 atoms): 14 s on 4 vCPUs (AMD EPYC).", "r²SCAN single point, 2 runs (12 atoms): 22 s (81 k-points, light settings) and 60 s (24 k-points, spin-polarised) on 4 vCPUs (AMD EPYC).", "r²SCAN single point, 2 runs (12 atoms, 81 k-points, spin-polarised, light settings): 21 to 27 s each on 16 vCPUs (AMD EPYC).", "r²SCAN relaxation, 4 runs (12 atoms): from 19 s (96 k-points, 5 steps) to 1.7 min (96 k-points, spin-polarised, 5 steps) on 16 vCPUs (AMD EPYC), summing to 3.7 min.", "r²SCAN single point with band energies (12 atoms, 240 k-points, bands at 156 k-points, spin-polarised): 1.8 min on 16 vCPUs (AMD EPYC).", "Together these used 1.8 vCPU-hours."]}}